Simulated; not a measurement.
{"formula": "La2S6O21", "space_group": "P-1", "property": "electric field gradients and quadrupole couplings", "method": {"name": "r²SCAN", "program": "dft", "known_error": "In our tests on 74 crystals, 83 quadrupole couplings of various elements lay typically 10% from the measured ones, and within 25% four times in five, though small ones can be far off."}, "notes": ["The gradients are for atoms at rest. Vzz is the tensor's principal value of largest size. A coupling is the size of eQVzz/h, for the isotope's tabulated quadrupole moment Q (Stone, IAEA, INDC(NDS)-0833, 2021). A site's number counts its element's sites in the structure's order.", "The remaining notes are on the crystal's structure and ground state.", "The gap in r²SCAN is typically 20 to 30% too narrow, by our tests."], "caution": "Some of these results are doubtful; see the notes after them.", "structure": {"cell": {"a": 6.745, "b": 10.611, "c": 11.671, "alpha": 91.4, "beta": 97.29, "gamma": 95.63}, "sites": [["La", "2i", 0.1085, 0.0968, 0.2622], ["La", "2i", 0.3224, 0.4115, 0.7239], ["S", "2i", 0.0929, 0.8157, 0.4531], ["S", "2i", 0.146, 0.4452, 0.2331], ["S", "2i", 0.1829, 0.1643, 0.9381], ["S", "2i", 0.1947, 0.6725, 0.9121], ["S", "2i", 0.4215, 0.076, 0.7772], ["S", "2i", 0.4591, 0.7016, 0.542], ["O", "2i", -0.0102, 0.917, 0.1171], ["O", "2i", -0.0068, 0.4997, 0.6998], ["O", "2i", 0.0324, 0.4164, 0.1061], ["O", "2i", 0.0452, 0.81, 0.5701], ["O", "2i", 0.0614, 0.2466, 0.6326], ["O", "2i", 0.1682, 0.9407, 0.4203], ["O", "2i", 0.166, 0.7772, 0.8354], ["O", "2i", 0.2051, 0.1683, 0.0623], ["O", "2i", 0.2077, 0.2883, 0.8886], ["O", "2i", 0.2054, 0.3259, 0.2773], ["O", "2i", 0.2212, 0.7029, 0.0324], ["O", "2i", 0.2389, 0.0105, 0.716], ["O", "2i", 0.2729, 0.7275, 0.4435], ["O", "2i", 0.3173, 0.5326, 0.2162], ["O", "2i", 0.3284, 0.5854, 0.8731], ["O", "2i", 0.3793, 0.0942, 0.9116], ["O", "2i", 0.3679, 0.6214, 0.6235], ["O", "2i", 0.4219, 0.3653, 0.5301], ["O", "2i", 0.4097, -0.0022, 0.2095], ["O", "2i", 0.4481, 0.1765, 0.4115], ["O", "2i", 0.469, 0.2024, 0.7377]], "relaxed_in": "r²SCAN", "starting_structure": "a guess, made by putting other elements into another crystal's structure, and relaxing or resizing it with learned potentials"}, "values": {"sites": {"La1": {"Vzz_1e21_V_per_m2": -6.34, "asymmetry": 0.65, "Vzz_axis": "at 28° to its shortest bond (to O)", "isotope": "139La", "quadrupole_coupling_size_MHz": 31.6, "highest_NQR_line_MHz": 6.46}, "La2": {"Vzz_1e21_V_per_m2": 9.67, "asymmetry": 0.51, "Vzz_axis": "at 66° to its shortest bond (to O)", "isotope": "139La", "quadrupole_coupling_size_MHz": 48.2, "highest_NQR_line_MHz": 10.0}, "S1": {"Vzz_1e21_V_per_m2": 6.87, "asymmetry": 0.07, "isotope": "33S", "quadrupole_coupling_size_MHz": 11.5, "highest_NQR_line_MHz": 5.77}, "S2": {"Vzz_1e21_V_per_m2": 5.69, "asymmetry": 0.08, "isotope": "33S", "quadrupole_coupling_size_MHz": 9.55, "highest_NQR_line_MHz": 4.78}, "S3": {"Vzz_1e21_V_per_m2": 7.26, "asymmetry": 0.13, "isotope": "33S", "quadrupole_coupling_size_MHz": 12.2, "highest_NQR_line_MHz": 6.11}, "S4": {"Vzz_1e21_V_per_m2": 9.06, "asymmetry": 0.42, "isotope": "33S", "quadrupole_coupling_size_MHz": 15.2, "highest_NQR_line_MHz": 7.82}, "S5": {"Vzz_1e21_V_per_m2": 7.31, "asymmetry": 0.05, "isotope": "33S", "quadrupole_coupling_size_MHz": 12.3, "highest_NQR_line_MHz": 6.14}, "S6": {"Vzz_1e21_V_per_m2": 7.89, "asymmetry": 0.19, "isotope": "33S", "quadrupole_coupling_size_MHz": 13.2, "highest_NQR_line_MHz": 6.66}, "O1": {"Vzz_1e21_V_per_m2": 13.5, "asymmetry": 0.15, "isotope": "17O", "quadrupole_coupling_size_MHz": 8.33, "highest_NQR_line_MHz": 2.49}, "O2": {"Vzz_1e21_V_per_m2": 13.2, "asymmetry": 0.17, "isotope": "17O", "quadrupole_coupling_size_MHz": 8.18, "highest_NQR_line_MHz": 2.44}, "O3": {"Vzz_1e21_V_per_m2": 16.4, "asymmetry": 0.87, "isotope": "17O", "quadrupole_coupling_size_MHz": 10.2, "highest_NQR_line_MHz": 2.74}, "O4": {"Vzz_1e21_V_per_m2": 13.3, "asymmetry": 0.23, "isotope": "17O", "quadrupole_coupling_size_MHz": 8.26, "highest_NQR_line_MHz": 2.45}, "O5": {"Vzz_1e21_V_per_m2": 13.5, "asymmetry": 0.12, "isotope": "17O", "quadrupole_coupling_size_MHz": 8.37, "highest_NQR_line_MHz": 2.5}, "O6": {"Vzz_1e21_V_per_m2": 13.4, "asymmetry": 0.12, "isotope": "17O", "quadrupole_coupling_size_MHz": 8.29, "highest_NQR_line_MHz": 2.48}, "O7": {"Vzz_1e21_V_per_m2": 13.4, "asymmetry": 0.26, "isotope": "17O", "quadrupole_coupling_size_MHz": 8.32, "highest_NQR_line_MHz": 2.46}, "O8": {"Vzz_1e21_V_per_m2": 13.4, "asymmetry": 0.21, "isotope": "17O", "quadrupole_coupling_size_MHz": 8.3, "highest_NQR_line_MHz": 2.47}, "O9": {"Vzz_1e21_V_per_m2": 13.6, "asymmetry": 0.15, "isotope": "17O", "quadrupole_coupling_size_MHz": 8.41, "highest_NQR_line_MHz": 2.51}, "O10": {"Vzz_1e21_V_per_m2": 13.4, "asymmetry": 0.18, "isotope": "17O", "quadrupole_coupling_size_MHz": 8.27, "highest_NQR_line_MHz": 2.47}, "O11": {"Vzz_1e21_V_per_m2": 11.8, "asymmetry": 0.39, "isotope": "17O", "quadrupole_coupling_size_MHz": 7.32, "highest_NQR_line_MHz": 2.13}, "O12": {"Vzz_1e21_V_per_m2": 13.4, "asymmetry": 0.23, "isotope": "17O", "quadrupole_coupling_size_MHz": 8.29, "highest_NQR_line_MHz": 2.46}, "O13": {"Vzz_1e21_V_per_m2": 18.1, "asymmetry": 0.67, "isotope": "17O", "quadrupole_coupling_size_MHz": 11.2, "highest_NQR_line_MHz": 3.13}, "O14": {"Vzz_1e21_V_per_m2": 13.2, "asymmetry": 0.24, "isotope": "17O", "quadrupole_coupling_size_MHz": 8.16, "highest_NQR_line_MHz": 2.42}, "O15": {"Vzz_1e21_V_per_m2": 13.5, "asymmetry": 0.26, "isotope": "17O", "quadrupole_coupling_size_MHz": 8.36, "highest_NQR_line_MHz": 2.48}, "O16": {"Vzz_1e21_V_per_m2": 16.6, "asymmetry": 0.9, "isotope": "17O", "quadrupole_coupling_size_MHz": 10.3, "highest_NQR_line_MHz": 2.76}, "O17": {"Vzz_1e21_V_per_m2": 13.6, "asymmetry": 0.19, "isotope": "17O", "quadrupole_coupling_size_MHz": 8.41, "highest_NQR_line_MHz": 2.51}, "O18": {"Vzz_1e21_V_per_m2": 13.7, "asymmetry": 0.25, "isotope": "17O", "quadrupole_coupling_size_MHz": 8.46, "highest_NQR_line_MHz": 2.51}, "O19": {"Vzz_1e21_V_per_m2": 13.4, "asymmetry": 0.23, "isotope": "17O", "quadrupole_coupling_size_MHz": 8.31, "highest_NQR_line_MHz": 2.47}, "O20": {"Vzz_1e21_V_per_m2": 13.3, "asymmetry": 0.24, "isotope": "17O", "quadrupole_coupling_size_MHz": 8.22, "highest_NQR_line_MHz": 2.44}, "O21": {"Vzz_1e21_V_per_m2": 13.3, "asymmetry": 0.21, "isotope": "17O", "quadrupole_coupling_size_MHz": 8.23, "highest_NQR_line_MHz": 2.45}}}, "ground_state": {"method": "r²SCAN", "program": "dft", "energy_above_hull_meV_per_atom": 0, "magnetic_order": "none"}, "notes_on_the_results": {"notes": ["Where the asymmetry is near 1, Vzz's sign and axis say little."]}, "run_times": {"this_property": ["r²SCAN single point with electric field gradients (58 atoms, 54 k-points): 34 s on 16 vCPUs (AMD EPYC)."]}}